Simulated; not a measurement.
{"formula": "VNiPt", "space_group": "Pmmn", "property": "optical response and colour of a metal", "method": {"name": "r²SCAN", "program": "dft", "known_error": "In our tests on 21 metals, its reflectance near 633 nm missed the measured one by 4 percentage points in the median, but by 19 to 28 in copper, TiN and AuAl₂, and in an earlier test by 38 in VN."}, "notes": ["The spectrum is that of independent particles, without local fields or spin–orbit coupling. The free electrons' damping isn't calculated, but taken as 0.1 eV. The transitions between bands are smeared by 0.1 eV, and their lifetimes, which would smooth peaks and dips, are left out.", "A reflectance is a flat surface's at normal incidence, and the colour is that of its mirror reflection in daylight. They and ε are means over polarisations. The film is free-standing and has that mean ε, and the sunlight is AM1.5G. The sphere is far smaller than the wavelength, and a value for a range is a mean over photon energy.", "The lowest plasmon is taken as the first energy at which ε₁ rises through zero with an ε₂ under 2, or under 5 if that zero is sharp. The strongest peak of energy loss can lie far higher. Over 8 eV ε₁ often grazes zero, so the plasmon can be many eV wide, and another zero could have counted. Its energy hasn't been tested against measurement."], "caution": "The crystal's structure or ground state is in some doubt; see the notes after the results.", "values": {"unscreened_plasma_energy_of_free_electrons_eV": 4.91, "least_unscreened_plasma_energy_over_polarisations_eV": 1.96, "polarisation_of_plasmon_and_onset": "along a", "lowest_plasmon_eV": 12.98, "interband_onset_eV": null, "reflectance_percent": {"450 nm": 67, "550 nm": 61, "633 nm": 60, "650 nm": 60}, "permittivity_at_633_nm": {"ε1": 7.9, "ε2": 36}, "interband_ε2": {"0.5 eV": 41, "0.75 eV": 35, "1 eV": 32, "1.25 eV": 39, "1.5 eV": 38, "2 eV": 35, "3 eV": 24, "5 eV": 8.6}, "colour_CIELAB": {"L*": 83, "a*": 0, "b*": -5, "C*": 5}, "sunlight_absorbed_by_an_opaque_piece_percent": 37, "daylight_through_a_10_nm_film_percent": 10, "width_of_hyperbolic_range_eV": 0.0, "absorption_of_a_small_sphere_in_water_um2_per_um3": {"400 to 700 nm": 7.4, "700 to 1350 nm": 3.3}, "mean_interband_ε2_from_800_to_2500_nm": 36}, "structure": {"origin_choice": 2, "cell": {"a": 2.661, "b": 3.615, "c": 8.046}, "sites": [["V", "2a", 0.25, 0.25, 0.2272], ["Ni", "2a", 0.25, 0.25, 0.9314], ["Pt", "2a", 0.25, 0.25, 0.6076]], "relaxed_in": "r²SCAN", "starting_structure": "a calculated one from the Open Quantum Materials Database"}, "ground_state": {"method": "r²SCAN", "program": "dft", "energy_above_hull_meV_per_atom": 63, "magnetic_order": "none"}, "notes_on_the_results": {"notes": ["The free electrons' plasma energy is 4.91 eV (6.7 along a, 4.8 along b and 2.0 along c). The plasmon is given for light polarised along a, where the crystal conducts best. That polarisation's ε₁ first rises through zero at 1.39 eV, but with an ε₂ of 32 that is too damped to count as a plasmon. The lowest zero that is sharp, or has little loss, is the plasmon at 12.98 eV.", "Up to 8 eV, the mean ε₂ of the transitions between bands has a local peak of 42 at 2.4 eV. For light polarised along a, the ε₂ of the transitions between bands is already over 1 at 0.3 eV, the lowest energy that is looked at, so no onset is given. A clear window, in which it stays under 1 just above the plasmon, is looked for only where the plasmon lies under 5 eV.", "At 633 nm, depending on the polarisation, it reflects 62% along a, 57% along b and 60% along c, a contrast of 6 points by the unrounded values.", "The absorption of a small sphere of it in water has no strong, clear peak between 0.5 and 5 eV, but rises to 53 μm² per μm³ by 5 eV. The sphere's plasmon needs ε₁ near −3.5 and a small ε₂.", "From 0.3 eV, the lowest energy that is looked at, to 1.39 eV, ε₁ is negative for one polarisation and positive for another, and that is the widest of several such stretches. But to count as hyperbolic it has to be larger in size than ε₂ in both, and no such range is 0.05 eV wide. Within that stretch it comes nearest at 0.84 eV, where ε is −37 + 38i along a, 6.4 + 39i along b and 32 + 33i along c.", "The remaining notes are on the crystal's structure and ground state.", "Another structure of this formula, one from OQMD in space group Imm2, lies 36 meV per atom below the crystal."]}, "run_times": {"this_property": ["r²SCAN single point with independent-particle optics (6 atoms, 792 k-points, 396-point k-mesh for the optics, 108 bands, k·p interpolation between the k-points): 3.1 min on 4 vCPUs (Intel Xeon)."]}}